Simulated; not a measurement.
{"material": "amorphous As₄₂Se₃₅Te₂₃", "nominal_atomic_percent": {"As": 42.0, "Se": 35.0, "Te": 23.0}, "how_its_cells_were_made": "A learned potential (a NEP) cooled 6 melts of about 100 atoms (starting temperature 1200 K) at 0.7 K/ps, under 0.3 GPa, and another, PET-MAD, annealed them. VASP, in r²SCAN+rVV10 without spin, then relaxed each glass's atoms and volume at 0 K. The melts were cooled under a load, which was chosen to bring six trial glasses near their measured densities. So fast a quench leaves more disorder than a real glass has, and the composition may really crystallise or unmix.", "cell": "Number 5 of 6. One cell's values scatter about the glass's.", "atoms_in_the_cell": {"As": 42, "Se": 35, "Te": 23}, "structure": {"method": "A learned potential's quench, last relaxed in r²SCAN+rVV10 by our DFT code.", "cubic_cell_side_angstrom": 14.492, "positions_angstrom": {"As": [[10.2, 1.58, 7.23], [9.59, 5.51, 7.42], [13.49, 10.07, 8.05], [2.49, 7.93, 0.27], [8.77, 13.07, 2.86], [7.96, 5.04, 10.42], [13.9, 0.02, 12.5], [6.2, 4.35, 3.29], [1.59, 11.59, 13.61], [4.74, 10.63, 14.08], [7.89, 10.37, 5.45], [1.07, 10.3, 5.08], [8.82, 9.77, 10.57], [0.03, 13.76, 4.17], [2.97, 14.14, 11.26], [11.89, 13.34, 9.82], [6.47, 10.13, 1.35], [11.94, 13.11, 7.26], [7.58, 4.26, 6.5], [14.33, 5.25, 13.57], [1.24, 12.55, 2.3], [11.07, 1.17, 10.3], [8.64, 7.54, 3.23], [0.96, 9.17, 13.26], [4.34, 4.69, 8.82], [10.86, 8.42, 9.94], [5.67, 7.21, 5.1], [5.62, 2.92, 11.55], [5.14, 1.56, 4.97], [4.96, 1.9, 13.73], [4.7, 6.92, 7.66], [13.95, 5.76, 4.37], [12.81, 2.29, 3.35], [7.92, 11.99, 13.24], [14.4, 3.12, 0.45], [12.03, 14.13, 1.67], [2.86, 0.73, 4.4], [6.11, 14.1, 8.17], [12.73, 8.91, 3.63], [2.28, 7.17, 7.06], [12.14, 7.2, 5.35], [8.01, 2.66, 12.21]], "Se": [[5.7, 9.6, 4.8], [0.67, 12.51, 6.06], [11.44, 10.76, 6.99], [9.1, 8.26, 5.53], [6.26, 1.93, 2.86], [12.38, 12.75, 3.63], [10.31, 4.43, 9.39], [8.41, 10.0, 0.01], [9.28, 10.83, 3.5], [9.69, 13.77, 6.75], [5.04, 14.24, 12.52], [1.08, 1.62, 13.38], [8.49, 2.18, 5.69], [3.12, 3.99, 6.84], [0.06, 7.54, 2.83], [9.76, 11.66, 11.7], [6.44, 3.39, 8.43], [13.5, 7.76, 7.29], [4.37, 8.39, 13.31], [12.32, 4.61, 2.96], [5.58, 5.33, 11.67], [12.79, 9.8, 10.35], [10.19, 12.83, 0.88], [13.59, 9.48, 0.27], [7.27, 1.56, 14.29], [2.69, 11.04, 3.44], [5.99, 11.06, 12.08], [8.44, 10.76, 8.41], [2.19, 5.89, 13.44], [10.72, 1.56, 2.43], [11.72, 0.96, 12.69], [4.7, 8.3, 9.6], [14.08, 5.89, 9.94], [3.57, 6.82, 4.34], [2.37, 11.79, 11.35]], "Te": [[1.37, 2.59, 8.06], [13.53, 4.12, 7.88], [13.4, 11.88, 13.6], [12.61, 1.88, 6.02], [2.64, 9.79, 7.09], [8.25, 6.84, 12.45], [7.81, 7.03, 8.65], [1.54, 3.03, 4.2], [6.35, 12.74, 1.9], [3.49, 13.98, 8.63], [0.19, 3.85, 11.43], [8.84, 4.89, 3.51], [2.17, 7.06, 9.77], [2.0, 4.06, 1.71], [10.95, 7.78, 1.97], [8.72, 5.45, 0.42], [2.94, 0.04, 1.92], [14.25, 14.48, 9.85], [8.53, 0.61, 10.69], [5.96, 5.4, 0.9], [5.98, 11.51, 8.62], [5.75, 13.57, 5.6], [10.99, 7.51, 12.4]]}}, "density": {"method": "The volume that VASP's r²SCAN+rVV10 gave after the learned potential's quench.", "known_error": "It was about 4% under the measured density in 32 chalcogenide glasses and films.", "g_per_cm3": 4.83}, "thermal_conductivity": {"method": "Calculated by the harmonic theory of Allen and Feldman, in r²SCAN+rVV10 without spin, by our plane-wave PAW DFT code. That relaxed the cell's atoms again at its volume, to 0.003 eV/Å, and found its force constants by perturbation theory, at 300 eV and Γ. They were interpolated to 4×4×4 wavevectors, with the long-ranged forces of the Born charges. A mode's diffusivity sums its couplings to the others by the heat flux, and we gave that sum's delta function a Gaussian's standard deviation of 0.35 meV, which is four spacings of the lower half of the modes. The modes have Bose–Einstein statistics, and the structure is frozen at every temperature. Anharmonicity, the long free paths of sound waves, any electrons' heat and a film's interfaces are left out.", "known_error": "It usually reads low, and it failed its check on changes. For about 35 chalcogenide glasses and films at room temperature, it gave a median of about 0.75 of the measured value, and 0.6 to 1.15 for eight in ten. Most bulk selenides read about 0.7, as did Ge₂Sb₂Te₅, the best-measured film, while one laboratory's films and two Te-rich glasses mostly read high. It followed the changes among bulk Ge–Ga–Se glasses, but among like tellurides it did worse than assuming none. Other temperatures are unchecked, and many such glasses soften or crystallise below 600 K.", "at_300_k_w_per_m_k": 0.146, "along_x_y_and_z_at_300_k_w_per_m_k": [0.14, 0.157, 0.139], "by_temperature_w_per_m_k": {"100 K": 0.134, "150 K": 0.141, "200 K": 0.143, "250 K": 0.145, "300 K": 0.146, "400 K": 0.146, "500 K": 0.147, "600 K": 0.147}}, "dielectric_response": {"method": "Perturbation theory in r²SCAN+rVV10 by our DFT code, on one shifted k-point, with the ions' part from the harmonic modes at Γ. One soft mode can dominate that part in a cell.", "known_error": "These weren't checked against measurements, and defect levels in a quenched cell's gap can inflate them. In 99 chalcogenide cells the electronic constant was a median 6% above that of a method in VASP, and the static one 9%. In this cell, the program warned that the k-points may be too few for this response.", "electronic_dielectric_constant": 11.0, "static_dielectric_constant": 16.6, "mean_born_charges_e": {"As": 1.24, "Se": -1.42, "Te": -0.12}}, "run_times": ["r²SCAN+rVV10 relaxation, perturbation theory with a field and Allen–Feldman sums in our DFT code (100 atoms): 1,092 s on 16 vCPUs (AMD EPYC)."]}